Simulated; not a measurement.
{"formula": "Cr3IrN", "space_group": "Pm-3m", "property": "surface energy and work function", "of": {"face": "(1 1 0)", "terminations": ["2 Cr, with CrIrN at 1.37 Å beneath it as cut", "CrIrN, with 2 Cr at 1.37 Å beneath it as cut"]}, "method": {"name": "r²SCAN on a slab", "program": "dft", "known_error": "In our r²SCAN tests on four faces of Fe and Ni, work functions were 0.25 to 1.0 eV too low, and Fe's mean surface energy matched measurement; other magnets' are untested."}, "notes": ["The slab was started in the crystal's magnetic order, and no other was tried at the face.", "The surface stress is rough: in our test on one face of a metal, it went from 0.8 to 1.9 N/m with the mesh and the thickness.", "The moments are sizes, for each element's outermost atoms, however deep those lie. Each is within a sphere whose radius is about 0.4 of its atom's shortest bond, so a change in that bond at the face changes the value by that alone.", "The cut breaks 28.1 Cr–Cr (2.74 to 2.75 Å), 28.1 Cr–Ir (2.74 to 2.75 Å) and 9.4 Cr–N (1.94 Å) bonds per nm², for the two new faces together.", "The slab's two sides differ, so its energy and stress are their means, and any pair of numbers is in the order of the terminations.", "The slab is bare and stoichiometric. A learned potential (PET-OMat) chose its cut and starting positions, from which r²SCAN relaxed it, with its middle held. A reconstruction may have been missed, and no other thickness was tried.", "The values leave out spin–orbit coupling.", "The remaining notes are on the crystal's structure and ground state.", "r²SCAN can give a metal moments that are too large, or that the real one lacks, and can choose the wrong order.", "r²SCAN puts the magnetic metals Cr, Fe and Co too low in energy beside many of their compounds, so this crystal's energy above the hull may be too high."], "caution": "The crystal's structure or ground state is in some doubt; see the notes after the results.", "values": {"mean_surface_energy_J_per_m2": 2.51, "work_function_eV": [4.36, 4.45], "mean_tensile_surface_stress_averaged_over_directions_N_per_m": 1.6, "outer_atoms_move_out_from_slab_middle_A": [{"Cr": 0.06}, {"Cr": -0.04, "N": 0.12, "Ir": -0.2}], "moment_within_spheres_of_topmost_atoms_μB": [{"Cr": 2.88}, {"Cr": 2.2}], "their_moment_within_spheres_in_the_crystal_μB": [{"Cr": 1.8}, {"Cr": 2.14}]}, "structure": {"cell": {"a": 3.881}, "sites": [["Cr", "3c", 0, 0.5, 0.5], ["Ir", "1a", 0, 0, 0], ["N", "1b", 0.5, 0.5, 0.5]], "relaxed_in": "r²SCAN", "starting_structure": "a calculated one from the Materials Project", "slab": {"atoms": 20, "thickness_A": 11.0, "surface_cell": {"a": 3.89, "b": 5.48, "gamma": 90.0}}}, "ground_state": {"method": "r²SCAN", "program": "dft", "energy_above_hull_meV_per_atom": 94, "magnetic_order": "ferrimagnetic"}, "notes_on_the_results": {"notes": ["Another cut of this face gives 2.51 J/m².", "The remaining notes are on the crystal's structure and ground state.", "A non-collinear magnetic order, of which none was calculated, is likely to be lower.", "In its magnetic order, a distortion strains the crystal by up to 0.2%, which is averaged out in the structure that is given."]}, "run_times": {"this_property": ["The learned potential PET-OMat, first guess at the structure, which DFT may not use (5 atoms): 10 s on 4 vCPUs (AMD EPYC).", "The learned potential PET-OMat, screening and relaxations of candidate slabs, 3 runs (at most 96 atoms): from 48 s (1 face) to 3.6 min (7 faces) on 16 vCPUs (AMD EPYC), summing to 5.2 min.", "r²SCAN relaxation in a fixed cell (15 atoms, 100 k-points, spin-polarised, cell with vacuum, 5 steps): 5 s on one H100 GPU.", "r²SCAN single point, 3 runs (spin-polarised): from 40 s (5 atoms, 3,332 k-points) to 4.5 min (15 atoms, 196 k-points, cell with vacuum) on 4 vCPUs, summing to 6.1 min.", "r²SCAN single point (10 atoms, 1,740 k-points, spin-polarised): 5 s on one H100 GPU.", "r²SCAN relaxation in a fixed cell, 4 runs (spin-polarised, cell with vacuum): from 50 s (20 atoms, 70 k-points, 6 steps) to 3.2 min (50 atoms, 28 k-points, 8 steps) on 16 vCPUs (AMD EPYC), summing to 7.3 min.", "r²SCAN single point, 4 runs (spin-polarised, cell with vacuum): from 52 s (25 atoms, 100 k-points) to 3.2 min (50 atoms, 60 k-points) on 16 vCPUs (AMD EPYC), summing to 6.8 min.", "r²SCAN single point, 2 runs (5 atoms, spin-polarised): 59 s (3,360 k-points) and 90 s (2,900 k-points) on 4 vCPUs (AMD EPYC).", "Together these used 5.7 vCPU-hours and 10 s of an H100.", "These runs were for 5 cuts of its faces together."]}}